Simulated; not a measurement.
{"formula": "Mo3Cr3Ga2", "space_group": "Pmm2", "property": "orbital make-up of the electronic states", "method": {"name": "r²SCAN, with Löwdin's projections of the states", "program": "our DFT code", "known_error": "In our tests on 61 crystals, our DFT code and VASP agreed within 0.05 eV on a centre and 1 point on a share nine times in ten, but another choice of orbitals often changes a share by 10 to 60% of itself, and typically moves a centre by 0.1 eV, or by 0.3 for an early metal's d and 0.7 for a metal's p."}, "notes": ["Our DFT code projects the states on free atoms' orbitals, made orthogonal by Löwdin's method, and our own script averages over energy, so counts and shares are approximate.", "A shell's centre is the mean energy of the middle 80% of its filled states, over all its element's atoms, and its marks are the means around their 10% and 90% points. Its count includes its share of the bonds, so a formally empty shell has one too.", "Energies are from the Fermi level, and states are counted down to −17 eV. A shell may have gaps between its marks, so its centre is a mean and needn't be a level. Weight in a distant band can pull a mark far out, and the centre too.", "Densities of states are of both spins, and are converged to about 5%, except beside narrow peaks and in dips. Those at the Fermi level are averaged over about 0.1 eV, so beside a steep edge they take in its tail.", "The rest of the states lies in shells that aren't named, such as most elements' outer s, or in no orbital, as between the atoms. Most metals' empty p shells aren't projected on, so their neighbours' counts and shares take in part of that weight.", "The remaining notes are on the crystal's structure and ground state.", "r²SCAN puts the magnetic metals Cr, Fe and Co too low in energy beside many of their compounds, so one that has been made can seem unstable, most of all where that element is among its competing phases.", "r²SCAN can give a metal moments that are too large, or that the real one lacks, and can choose the wrong order.", "r²SCAN's large moments on Cr made several metals' volumes over 5% too large in our tests."], "caution": "The crystal's structure or ground state is in some doubt; see the notes after the results.", "structure": {"cell": {"a": 4.811, "b": 4.887, "c": 4.813}, "sites": [["Mo", "1a", 0, 0, 0], ["Mo", "2h", 0.5, 0.2517, 0.2488], ["Cr", "1a", 0, 0, 0.5066], ["Cr", "2f", 0.2485, 0.5, 0.7542], ["Ga", "1b", 0, 0.5, 0.2577], ["Ga", "1c", 0.5, 0, 0.7444]], "relaxed_in": "r²SCAN", "starting_structure": "a calculated one from the Open Quantum Materials Database"}, "values": {"filled_shells": {"Mo 4d": {"electrons_per_atom": 5.3, "centre_eV": -2.6, "lower_mark_eV": -5.0, "upper_mark_eV": -0.7}, "Cr 3d": {"electrons_per_atom": 5.0, "centre_eV": -2.13, "lower_mark_eV": -4.0, "upper_mark_eV": -0.6}, "Ga 4s": {"electrons_per_atom": 1.1, "centre_eV": -7.64, "lower_mark_eV": -8.7, "upper_mark_eV": -3.9}, "Ga 4p": {"electrons_per_atom": 2.4, "centre_eV": -3.35, "lower_mark_eV": -5.3, "upper_mark_eV": -1.1}}, "states_at_the_fermi_level_per_eV_per_atom": 0.47, "mean_states_per_eV_per_atom_in_ranges_from_the_fermi_level": {"−1.5 to 0 eV": 0.87, "−0.3 to 0 eV": 0.55, "0 to 0.3 eV": 0.47, "0 to 1.5 eV": 0.72}, "shares_at_the_fermi_level_percent": {"Cr 3d": 45, "Mo 4d": 43, "Ga 4p": 6, "Ga 4s": 1, "the rest": 6}, "states_at_the_fermi_level_per_eV_per_atom_of_its_element": {"Mo 4d": 0.53, "Cr 3d": 0.56, "Ga 4s": 0.014, "Ga 4p": 0.12}}, "ground_state": {"method": "r²SCAN", "program": "our DFT code", "energy_above_hull_meV_per_atom": 115, "magnetic_order": "ferrimagnetic"}, "notes_on_the_results": {"notes": ["Within 1.5 eV of the Fermi level the density of states, per eV and atom and averaged over about 0.1 eV, is highest (1.13) at −1.40 eV. Within 1.5 eV of the Fermi level it is lowest (0.45) at +0.05 eV.", "The remaining notes are on the crystal's structure and ground state.", "In its magnetic order, a distortion shifts atoms by up to 0.03 Å, which is averaged out in the structure that is given."]}, "run_times": {"this_property": ["Our DFT code, r²SCAN single point with density of states (16 atoms, 200 k-points, 1,400-point k-mesh for the density of states, spin-polarised): 5.7 min on 16 vCPUs (Intel Xeon)."]}}